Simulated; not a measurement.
{"formula": "PdAgZn4", "space_group": "C2/m", "property": "plasma frequency and Fermi velocity", "method": {"name": "r²SCAN", "program": "The DFT code and BoltzTraP2 26.3.1", "known_error": "In our tests on 28 metals, its plasma frequencies missed the measured ones by 13% in the median and were mostly too high, most of all in the magnets Fe and FeSn, at 1.7 and 2.6 times the measured."}, "notes": ["BoltzTraP2 interpolated the bands from 4942 irreducible k-points. The sums over the Fermi surface are at 300 K, without spin–orbit coupling. The plasma frequency is Drude's, unscreened. All electrons are taken to have one mean free path λ, which isn't calculated. Correlations that make electrons heavier are left out."], "caution": "The crystal's structure or ground state is in some doubt; see the notes after the results.", "structure": {"cell": {"a": 9.364, "b": 3.231, "c": 6.069, "beta": 108.97}, "sites": [["Pd", "2a", 0, 0, 0], ["Ag", "2c", 0, 0, 0.5], ["Zn", "4i", 0.3288, 0, 0.6754], ["Zn", "4i", 0.3331, 0, 0.156]], "relaxed_in": "r²SCAN", "starting_structure": "a calculated one from the Alexandria database"}, "values": {"plasma_frequency_eV": 7.87, "rms_fermi_velocity_1e5_m_per_s": 12.1, "resistivity_times_mean_free_path_1e-16_ohm_m2": 9.8, "lowest_plasma_frequency_eV": 6.99, "highest_plasma_frequency_eV": 8.36, "resistivity_times_mean_free_path_along_best_axis_1e-16_ohm_m2": 8.74, "resistivity_times_mean_free_path_along_worst_axis_1e-16_ohm_m2": 12.1}, "ground_state": {"method": "r²SCAN", "program": "dft", "energy_above_hull_meV_per_atom": 45, "magnetic_order": "none"}, "notes_on_the_results": {"notes": ["The plasma frequency is 8.36 eV at 9° from c, 8.18 along b and 6.99 at 9° from the normal to the bc plane, with a root mean square of 7.87. On their own k-mesh, these sums have 0.23 states per eV and atom at the Fermi level.", "The resistivity times λ is 8.74 × 10⁻¹⁶ Ω m² at 8° from c, 9.17 along b and 12.1 at 8° from the normal to the bc plane, with a harmonic mean of 9.80.", "The remaining notes are on the crystal's structure and ground state.", "The crystal's relaxation moved far from the starting structure."]}, "run_times": {"this_property": ["r²SCAN single point with band energies (6 atoms, 525 k-points, bands at 262 k-points): 21 s on 4 vCPUs (AMD EPYC).", "r²SCAN single point with band energies, 8 runs (6 atoms, 525 k-points): from 10 s (bands at 320 k-points) to 18 s (bands at 1,647 k-points) on 16 vCPUs (AMD EPYC), summing to 1.8 min.", "BoltzTraP2, band interpolation and Boltzmann transport, 3 runs (6 atoms, 4 bands): from 8 s (642 irreducible k-points) to 17 s (1,690 irreducible k-points) on 4 vCPUs (Intel Xeon), summing to 34 s.", "BoltzTraP2, band interpolation and Boltzmann transport (6 atoms, 4 bands, 4,942 irreducible k-points): 2.2 min on 32 vCPUs (AMD EPYC).", "Together these used 1.7 vCPU-hours."]}}